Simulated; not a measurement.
{"formula": "Na4Pa3NbN8", "space_group": "R-3m", "property": "band gap", "method": {"name": "HSE06, without phonons or spin–orbit coupling, but for the values that name the coupling", "program": "dft", "known_error": "In our three tests on gaps that end in an empty f level, HSE06 without spin–orbit coupling lay 0 to 1.1 eV above the measured optical gap."}, "notes": ["Whether the gap is direct is left open, since the calculated cell is nearly 4 copies of a smaller one, whose bands it folds together.", "The change that spin–orbit coupling makes to the gap is from HSE06 made self-consistent with it.", "The remaining notes are on the crystal's structure and ground state.", "Few compounds of Pa have been made, so a missing competing phase is likelier than usual."], "structure": {"cell": {"a": 6.916, "c": 16.926}, "sites": [["Na", "3a", 0, 0, 0], ["Na", "9e", 0.5, 0, 0], ["Pa", "9d", 0.5, 0, 0.5], ["Nb", "3b", 0, 0, 0.5], ["N", "6c", 0, 0, 0.23], ["N", "18h", 0.1588, 0.8412, 0.5623]], "relaxed_in": "r²SCAN", "starting_structure": "a calculated one from the Alexandria database"}, "values": {"band_gap_eV": 2.54, "gap_type": null, "least_direct_gap_eV": null, "band_gap_with_spin_orbit_eV": 2.11}, "ground_state": {"method": "r²SCAN", "program": "dft", "energy_above_hull_meV_per_atom": 41, "band_gap_eV": 1.71, "band_gap_with_spin_orbit_eV": 1.29, "magnetic_order": "none"}, "run_times": {"this_property": ["HSE06 single point with band energies, 2 runs (16 atoms): 17 s (16 k-points, bands at 2 k-points) and 47 s (50 k-points, bands at 3 k-points) on 16 vCPUs (Intel Xeon).", "HSE06+SOC single point with band energies (16 atoms, 16 k-points, bands at 2 k-points): 1.9 min on 16 vCPUs (Intel Xeon).", "Together these used 48 vCPU-minutes."]}}